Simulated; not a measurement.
{"what": "The least recoil energy that knocks Cl off a surface, as in sputtering and in the ion step of plasma atomic layer etching", "surface": "bare Cu(110), then modified (added Cl: 6 in the cell, or 8.4 per nm²)", "kick": "It's given to the Cl atom, along the outward normal.", "series": "Other records change the material, its ending, the modifier, its coverage, the kicked atoms or the angle.", "method": "Born–Oppenheimer molecular dynamics in plane-wave PAW DFT, with r²SCAN in VASP, a cutoff of 400 eV and no dipole correction. It has a shifted 2×2 mesh, Gaussian smearing of 0.2 eV, whose free energy it follows, and the PAW files Cl and Cu.", "search": "The kicked atoms are given one common velocity, and the rest start still, at 0 K. Velocity Verlet moves them on VASP's forces, with no thermostat and a time step that keeps each move under about 0.1 Å. As bonds stretch, the electrons are solved again from spin-polarised starts, and a lower state is taken. A trial near the threshold then goes back to about where that state became the lower. The energy that it still gains is added to the outward motion of the kicked atoms and their ligands. A trial ends once the leading atom has turned back, or has come clear, with whatever it carries, by 2.5 Å more than the covalent radii's sum and at least 4 Å, or by 0.8 Å less once it's over the whole slab and pulled by under 0.2 eV/Å. One that does neither in 1.6 ps or 700 steps, or that nears the slab's next image, counts as not leaving. One that is clear counts as leaving if it has energy to spare. That is its kinetic energy along the normal, less the binding that remains and the numerical drift of the total energy, of which a hot molecule, or one with atoms that weren't kicked, is charged only its rise's share. The binding comes from the slab and the fragment calculated apart, each neutral and as it stands. Kicks are tried until one that takes it off and one that doesn't lie within 6%. That assumes that a stronger kick never does less, which can fail where the atom runs into others or can take them with it. Where that seemed likely, a weaker kick was tried too.", "limits": "This is one site and one direction, and counts only the first flight. What leaves is taken to be neutral, and the electrons stay in their lowest state that was found. Their total spin is free to change, which a real flight may be too quick for, and would then cost more. There are no vibrations, which would spread the threshold, and no spin–orbit coupling, which would lower it for a heavy open-shell atom. It isn't the ion energy at which sputtering begins, since an ion passes on only part of its energy, and that has to be turned outwards.", "check_against_measurements": "Three thresholds in r²SCAN were checked against electron-beam damage. A threshold's largest part is the energy to free an atom, which was checked by 24 elements' cohesive energies, without zero-point or spin–orbit terms. In r²SCAN those are a mean of 0.36 eV (6%) off, and the differences between elements 0.51 eV (25%), of which 94% have the right sign. The three thresholds meet the marks that were set beforehand, but those differences miss theirs, of 20%, so a comparison between elemental solids is rough. Its bonds to other elements weren't checked.", "slab": "Cu₆₄Cl₆, over 72 Å². The slab was cut from the bulk crystal, with 8 atomic layers. The lowest 3 are held at the bulk's places. The modified layer is the lowest, in r²SCAN+rVV10 in our DFT code, of those that learned potentials proposed after 7,550 trial structures. A plasma leaves a layer that is less ordered, and often thicker. Its lattice is r²SCAN+rVV10's, from our DFT code. Its free atoms were relaxed in r²SCAN in VASP, to a largest force of 0.03 eV/Å.", "threshold_in_r²SCAN": {"eV": 3.46, "between_eV": [3.397, 3.584], "found": "where the spare energy vanishes, by interpolation", "the_Cl_leaves_just_above_it_as": "Cl", "ratio_to_the_frozen_removal_energy": 1.09}, "the_kicked_atoms": {"about": "In r²SCAN, before the kick. Bonds are judged by distance, up to 1.25 times the covalent radii's sum, but none is counted between a compound's cations, and only one for an H on a non-metal. Bader's charges scatter by about 0.1 e between like atoms.", "kicked_mass_Da": 35.5, "depth_of_the_Cl_under_the_highest_atom_Å": 0.41, "bonds_to_the_rest_Å": {"Cl–Cu": [2.32, 2.32, 2.81]}, "Bader_charges_e": {"the_kicked_Cl": -0.51, "mean_of_the_atoms_that_hold_it": {"Cu": 0.22}}}, "frozen_removal_energy": {"about": "The energy to take the kicked atoms far away with every atom frozen, theirs and the slab's, as single points on the r²SCAN structure. The slab and the free atoms are each neutral, and each the lowest that a few starting spins led to. The other methods start from r²SCAN's electronic states, and only rVV10 has long-range dispersion. Nothing relaxes, so it's more than a desorption energy.", "eV": {"r²SCAN": 3.17, "r²SCAN+rVV10": 3.39, "PBEsol": 3.4, "RPBE": 2.49}, "the_methods": "agree that it costs energy", "spread_eV": 0.92, "spread_%_of_r²SCAN's": 29.0, "moments_in_r²SCAN_μB": {"free Cl": 1, "the slab that is left": 0.0}}, "trials_in_r²SCAN": [{"kick_eV": 3.397, "outcome": "Cl comes clear, but would fall back", "after_fs": 151, "steps_calculated": 46, "highest_rise_Å": 3.3, "kinetic_energy_along_the_normal_eV": 0.24, "binding_that_remains_eV": 0.38, "spare_eV": -0.07, "gained_by_changes_of_spin_state_eV": 0.06, "drift_of_the_total_energy_%_of_the_kick": -2.2}, {"kick_eV": 3.584, "outcome": "Cl leaves", "after_fs": 98, "steps_calculated": 32, "highest_rise_Å": 2.74, "kinetic_energy_along_the_normal_eV": 0.5, "binding_that_remains_eV": 0.43, "spare_eV": 0.13, "drift_of_the_total_energy_%_of_the_kick": -1.7}, {"kick_eV": 4.734, "outcome": "Cl leaves", "after_fs": 79, "steps_calculated": 40, "highest_rise_Å": 3.0, "kinetic_energy_along_the_normal_eV": 1.72, "binding_that_remains_eV": 0.42, "spare_eV": 1.37, "gained_by_changes_of_spin_state_eV": 0.04, "drift_of_the_total_energy_%_of_the_kick": -1.6}], "the_slowest_flight_that_left": {"about": "In r²SCAN, after the kick of 3.584 eV. The rise, the kinetic energy and the pull are along the normal, for the centre of mass of the kicked atoms with any ligands that hung on them, less any that have broken away. Their moment is that within the PAW spheres, which hold only part of it.", "columns": ["fs", "rise_Å", "kinetic_energy_eV", "the_cell's_potential_energy_eV", "pull_back_eV_per_Å", "moment_μB"], "rows": [[13.51, 0.58, 3.01, 0.56, 1.62, 0.0], [25.26, 1.02, 2.26, 1.26, 1.69, 0.0], [42.09, 1.55, 1.46, 1.98, 1.28, 0.0], [63.18, 2.08, 0.91, 2.49, 0.85, 0.0], [84.67, 2.51, 0.62, 2.8, 0.54, 0.0]], "hardest_pull_eV_per_Å": 1.73, "at_a_rise_of_Å": 0.93, "as_Cl_comes_clear": {"angle_from_the_normal_deg": 10, "kinetic_energy_of_its_sideways_motion_eV": 0.02, "kinetic_energy_of_the_slab_eV": 0.1, "largest_move_of_an_atom_of_the_slab_Å": 0.24}}, "least_energy_of_a_particle_that_could_give_the_kick": {"about": "By the kinematics of one elastic head-on collision, from the r²SCAN threshold. They hold only for one direct hit from behind the atom, as by an electron that has crossed a thin foil, and aren't thresholds for a plasma's ions.", "an_ion_eV": {"He": 9.49, "Ne": 3.74, "Ar": 3.47, "Kr": 4.14, "Xe": 5.17}, "an_electron_keV": 53.1}, "tests_of_the_method": {"The frozen removal energy in r²SCAN on a Γ-centred 3×5 mesh": {"eV": 3.17, "difference_eV": 0.01, "difference_%": 0.2}}, "structure": {"about": "In Å, with atoms counted from 0.", "cell": [[10.07, 0.0, 0.0], [0.0, 7.121, 0.0], [0.0, 0.0, 24.6]], "symbols": ["Cu", "Cu", "Cu", "Cu", "Cu", "Cu", "Cu", "Cu", "Cu", "Cu", "Cu", "Cu", "Cu", "Cu", "Cu", "Cu", "Cu", "Cu", "Cu", "Cu", "Cu", "Cu", "Cu", "Cu", "Cu", "Cu", "Cu", "Cu", "Cu", "Cu", "Cu", "Cu", "Cu", "Cu", "Cu", "Cu", "Cu", "Cu", "Cu", "Cu", "Cu", "Cu", "Cu", "Cu", "Cu", "Cu", "Cu", "Cu", "Cu", "Cu", "Cu", "Cu", "Cu", "Cu", "Cu", "Cu", "Cu", "Cu", "Cu", "Cu", "Cu", "Cu", "Cu", "Cu", "Cl", "Cl", "Cl", "Cl", "Cl", "Cl"], "positions": [[1.259, 1.78, 2.0], [1.259, 5.34, 2.0], [3.776, 1.78, 2.0], [3.776, 5.34, 2.0], [6.294, 1.78, 2.0], [6.294, 5.34, 2.0], [8.811, 1.78, 2.0], [8.811, 5.34, 2.0], [2.518, 3.56, 3.259], [2.518, 0.0, 3.259], [5.035, 3.56, 3.259], [5.035, 0.0, 3.259], [7.552, 3.56, 3.259], [7.552, 0.0, 3.259], [0.0, 3.56, 3.259], [0.0, 0.0, 3.259], [3.776, 5.34, 4.518], [3.776, 1.78, 4.518], [6.294, 5.34, 4.518], [6.294, 1.78, 4.518], [8.811, 5.34, 4.518], [8.811, 1.78, 4.518], [1.259, 5.34, 4.518], [1.259, 1.78, 4.518], [5.033, 0.0, 5.793], [5.033, 3.56, 5.793], [7.555, 0.0, 5.793], [7.555, 3.56, 5.793], [-0.001, 0.0, 5.796], [-0.001, 3.56, 5.796], [2.518, 0.0, 5.795], [2.518, 3.56, 5.796], [6.293, 1.78, 7.037], [6.294, 5.34, 7.037], [8.806, 1.78, 7.057], [8.806, 5.34, 7.055], [1.258, 1.78, 7.055], [1.258, 5.34, 7.055], [3.78, 1.78, 7.053], [3.78, 5.34, 7.055], [7.532, 3.56, 8.348], [7.532, 0.001, 8.347], [-0.019, 3.56, 8.354], [-0.019, 0.001, 8.354], [2.534, 3.561, 8.353], [2.534, -0.001, 8.352], [5.052, 3.561, 8.346], [5.052, -0.001, 8.347], [8.822, 5.341, 9.586], [8.822, 1.78, 9.59], [1.256, 5.341, 9.579], [1.26, 1.78, 9.579], [3.765, 5.34, 9.589], [3.763, 1.78, 9.585], [6.293, 5.34, 9.583], [6.292, 1.78, 9.583], [0.007, -0.001, 10.875], [0.007, 3.562, 10.874], [2.509, 0.002, 10.872], [2.509, 3.559, 10.872], [5.033, 0.004, 10.871], [5.034, 3.556, 10.87], [7.552, -0.003, 10.87], [7.552, 3.564, 10.87], [-2.026, -1.78, 12.278], [-1.939, 1.78, 12.246], [1.26, 3.56, 12.694], [4.467, 5.339, 12.248], [4.557, 1.779, 12.281], [1.261, -0.002, 12.695]], "held_atoms": [0, 1, 2, 3, 4, 5, 6, 7, 8, 9, 10, 11, 12, 13, 14, 15, 16, 17, 18, 19, 20, 21, 22, 23], "kicked_atoms": [68], "direction_of_the_kick": [0, 0, 1], "moves_of_over_0.2_Å_by_the_end_of_the_trial_at_3.584_eV": {"Cu 60": [-0.04, 0.17, 0.17], "Cu 61": [-0.04, -0.17, 0.17], "Cl 68": [0.19, 0.0, 2.74]}}, "run_times": ["r²SCAN relaxation in VASP (70 atoms): 1,196 s on 32 vCPUs (AMD EPYC).", "single point in VASP (r²SCAN), 7 runs (69 to 70 atoms): 216 to 1,316 s each on 32 vCPUs (AMD EPYC, Intel Xeon).", "single points of a free atom or molecule in VASP, in several spin states (r²SCAN) (1 atoms): 31 s on 16 vCPUs (AMD EPYC).", "a leg of a r²SCAN trajectory in VASP, 7 runs (70 atoms): 3,179 to 12,806 s each on 32 vCPUs (AMD EPYC, Intel Xeon).", "single points in VASP (r²SCAN, r²SCAN+rVV10, PBEsol, RPBE), 2 runs (69 to 70 atoms): 462 to 536 s each on 32 vCPUs (AMD EPYC).", "single points of a free atom or molecule in VASP, in several spin states (r²SCAN, r²SCAN+rVV10, PBEsol, RPBE) (1 atoms): 41 s on 16 vCPUs (AMD EPYC).", "r²SCAN single point in VASP, with Bader's charges by critic2 (70 atoms): 296 s on 32 vCPUs (AMD EPYC)."]}